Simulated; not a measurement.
{"formula": "C8H14N2O9Sr", "space_group": "C2/c", "property": "surface energy and band edges", "of": {"face": "(0 0 1)", "terminations": ["H, with HO (out of CHO2N) at 0.98 Å, H at 1.96 Å and SrO at 2.73 Å beneath it as cut", "H, with HO at 0.08 Å, H at 0.71 Å, H at 0.85 Å, C at 0.96 Å, C at 1.06 Å, CO at 1.18 Å, CON (out of CHO2N) at 1.37 Å, 2 H at 1.62 Å, C2HO3N at 1.91 Å, C at 2.18 Å, C at 2.28 Å and H at 2.53 Å beneath it as cut"]}, "method": {"name": "r²SCAN+rVV10 on a slab", "program": "dft"}, "notes": ["The cut isn't flat, but goes round some atoms.", "The cut breaks 3.8 Sr–O (2.57 to 2.89 Å) bonds per nm², besides 6.4 H···O (1.74 to 1.93 Å) hydrogen bonds, for the two new faces together.", "The slab's two sides differ, so its energy and stress are their means, and any pair of numbers is in the order of the terminations.", "The slab is bare and stoichiometric. A learned potential (PET-OMat) chose its cut.", "The remaining notes are on the crystal's structure and ground state.", "The gap in r²SCAN+rVV10 is typically 20 to 30% too narrow, by our tests."], "caution": "Some of these results are doubtful; see the notes after them.", "values": {"mean_surface_energy_J_per_m2": null, "ionisation_energy_eV": null, "electron_affinity_eV": null}, "structure": {"cell": {"a": 23.526, "b": 6.633, "c": 7.964, "beta": 100.95}, "sites": [["Sr", "4e", 0, 0.125, 0.25], ["C", "8f", 0.0912, 0.1765, 0.9411], ["C", "8f", 0.1375, 0.2603, 0.0839], ["C", "8f", 0.2142, 0.4284, 0.9738], ["C", "8f", 0.2267, 0.0767, 0.0717], ["O", "4e", 0, 0.5046, 0.25], ["O", "8f", 0.0406, 0.1687, 0.975], ["O", "8f", 0.0804, 0.2732, 0.4815], ["O", "8f", 0.1037, 0.1191, 0.8033], ["O", "8f", 0.1864, 0.4127, 0.446], ["N", "8f", 0.195, 0.2649, 0.0438], ["H", "8f", 0.011, 0.4066, 0.8474], ["H", "8f", 0.0873, 0.2227, 0.5986], ["H", "8f", 0.1175, 0.329, 0.4655], ["H", "8f", 0.1244, 0.4109, 0.1158], ["H", "8f", 0.1385, 0.1655, 0.1966], ["H", "8f", 0.2014, 0.0453, 0.5005], ["H", "8f", 0.2323, 0.0363, 0.2073]], "relaxed_in": "r²SCAN+rVV10", "starting_structure": "a measured one from the Crystallography Open Database", "slab": {"atoms": 204, "thickness_A": 23.5, "surface_cell": {"a": 6.63, "b": 12.22, "gamma": 74.3}}}, "ground_state": {"method": "r²SCAN+rVV10", "program": "dft", "energy_above_hull_meV_per_atom": 127, "magnetic_order": "none"}, "notes_on_the_results": {"notes": ["As cut, the slab has an electric field inside, from a polar cut or from charge that passes between its sides, and it wasn't relaxed. Another termination of this face needn't have one. Such a field tilts a slab's levels, and makes its energy depend on its thickness. So its figures are unreliable, and none is given as a value.", "The remaining notes are on the crystal's structure and ground state.", "Its volume ends 5% smaller than in the measured structure from which it began."], "on_the_method": {"known_error": "None applies, since it gives no value."}}, "run_times": {"this_property": ["The learned potential PET-OMat, first guess at the structure, which DFT may not use (68 atoms): 21 s on 4 vCPUs (AMD EPYC).", "The learned potential PET-OMat, screening and relaxations of candidate slabs, 7 runs: from 9 s (at most 128 atoms) to 21 min (at most 200 atoms, 4 faces) on 16 vCPUs, summing to 52 min.", "r²SCAN+rVV10 single point, 25 runs: from 7 s (68 atoms, 24 k-points) to 13 min (204 atoms, 45 k-points, cell with vacuum) on 16 vCPUs, summing to 54 min.", "r²SCAN+rVV10 relaxation in a fixed cell, 6 runs (cell with vacuum): from 63 s (136 atoms, 9 k-points, 12 steps) to 3.8 min (136 atoms, 6 k-points, 19 steps) on 16 vCPUs, summing to 13 min.", "r²SCAN+rVV10 single point with band energies, 5 runs: from 4 s (68 atoms, 9 k-points, bands at 1 k-point) to 1.8 min (204 atoms, 8 k-points, bands at 17 k-points, cell with vacuum) on 16 vCPUs, summing to 5.0 min.", "HSE06 single point with band energies (68 atoms, 9 k-points, bands at 2 k-points): 22 s on 16 vCPUs (AMD EPYC).", "HSE06 single point, 3 runs (cell with vacuum): from 23 s (68 atoms, 4 k-points) to 69 s (136 atoms, 2 k-points) on 16 vCPUs (AMD EPYC), summing to 2.1 min.", "Together these used 34 vCPU-hours.", "These runs were for 7 cuts of its faces together."]}}